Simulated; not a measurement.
{"formula": "TlPdI2Br6", "space_group": "P1", "property": "relaxed structure and formation energy", "method": {"name": "r²SCAN+rVV10", "program": "our DFT code"}, "notes": ["The values with spin–orbit coupling rest on a further run, with no atom moved and the spins started along c. All the others leave it out. In our tests on six compounds, our DFT code and VASP differed by 0.01 eV per atom on average in the coupling's effect on the formation energy.", "The hull is built from a list of measured and predicted phases of these elements, in the same method. Most of those were relaxed by a learned potential and then loosely by DFT, which in a few left the potential's cell as it was.", "In our tests the cohesive energies of 22 transition metals missed by 0.4 eV per atom on average, and a compound carries its elements' errors in proportion.", "Without spin–orbit coupling, which lowers free atoms of Tl, Pb, Bi and Po, the cohesive energy is too high.", "A label such as I1 counts that element's sites, in the structure's order.", "Our list of phases has no other structure of this formula, so none was compared.", "Its gap is called direct or indirect in the zone of the magnetic cell, which is twice as large as the crystal's primitive cell and folds its bands.", "Without a U, the gap in r²SCAN+rVV10 of a compound with moments on an open d shell can be several times too narrow.", "r²SCAN+rVV10 can choose the wrong magnetic order, or give one to a crystal that really has none."], "caution": "Some of these results are doubtful; see the notes after them.", "structure": {"cell": {"a": 7.328, "b": 7.034, "c": 8.597, "alpha": 67.17, "beta": 63.16, "gamma": 71.27}, "sites": [["Tl", "1a", 0, 0, 0], ["Pd", "1a", 0.4794, 0.6222, 0.338], ["I", "1a", 0.2915, 0.4897, 0.9843], ["I", "1a", 0.6987, 0.0183, 0.714], ["Br", "1a", 0.2191, 0.9317, 0.2641], ["Br", "1a", 0.2215, 0.5462, 0.6869], ["Br", "1a", 0.2979, 0.3874, 0.3255], ["Br", "1a", 0.6536, 0.8403, 0.3731], ["Br", "1a", 0.7263, 0.6734, 0.9914], ["Br", "1a", 0.7659, 0.3192, 0.3864]], "relaxed_in": "r²SCAN+rVV10", "before_relaxation": {"source": "a calculated one from the Alexandria database", "space_group": "P1", "cell": {"a": 8.044, "b": 8.205, "c": 8.522, "alpha": 61.95, "beta": 62.28, "gamma": 66.81}, "sites": [["Tl", "1a", 0, 0, 0], ["Pd", "1a", 0.4972, 0.7218, 0.3219], ["I", "1a", 0.3355, 0.5664, 0.9846], ["I", "1a", 0.7283, 0.1327, 0.6863], ["Br", "1a", 0.2272, 0.9816, 0.2303], ["Br", "1a", 0.2434, 0.6479, 0.6868], ["Br", "1a", 0.3894, 0.4732, 0.3193], ["Br", "1a", 0.6058, 0.9527, 0.3456], ["Br", "1a", 0.741, 0.78, 0.9528], ["Br", "1a", 0.7856, 0.4751, 0.4035]]}}, "values": {"formation_energy_eV_per_atom": -0.289, "energy_above_hull_meV_per_atom": 97, "cohesive_energy_eV_per_atom": 2.15, "band_gap_eV": 0.25, "gap_is_direct": false, "least_direct_gap_eV": 0.47, "density_g_per_cm3": 4.83, "volume_Å3_per_atom": 35.87, "magnetic_order": "antiferromagnetic", "kind_of_order_is_decided_in_this_method": true, "net_moment_μB_per_formula_unit": 0.0, "formation_energy_with_spin_orbit_eV_per_atom": -0.274, "band_gap_with_spin_orbit_eV": 0.22, "dimensions_of_bonding": 3, "is_polar": true, "nearest_neighbours_Å": {"Pd–Br": 2.46, "I–Br": 2.69, "Tl–Br": 3.11}, "neighbours": {"Tl": "3 Br (1 at 3.11, 1 at 3.15 and 1 at 3.54 Å, the nearest two 80° apart) and 1 I at 3.56 Å [TlBr₃I, all to one side, with angles of 67 to 131°; 1 more I at 3.93 Å]", "Pd": "6 Br at 2.46 to 2.67 Å [PdBr₆ octahedron, angles 83 to 96°]", "I1": "2 Br at 2.69 and 2.76 Å (168° apart) and 1 Tl at 3.56 Å", "I2": "2 Br at 2.69 and 2.73 Å (166° apart)", "Br1 and Br4": "1 Pd at 2.46 to 2.48 Å and 1 Tl at 3.11 to 3.15 Å (Pd–Br–Tl 109 to 125°)", "Br2, Br3 and Br6": "1 Pd at 2.49 to 2.67 Å and 1 I at 2.69 to 2.76 Å (Pd–Br–I 112 to 130°)", "Br5": "1 Pd at 2.65 Å, 1 I at 2.69 Å (Pd–Br–I 126°) and 1 Tl at 3.54 Å"}, "lowest_mixture_of_other_formulas": [{"formula": "Tl2PdBr6", "space_group": "Fm-3m", "share_of_atoms": 0.45, "formation_energy_eV_per_atom": -0.652, "structure_is_from": "Alexandria"}, {"formula": "IBr", "space_group": "Cmcm", "share_of_atoms": 0.25, "formation_energy_eV_per_atom": -0.07, "structure_is_from": "the Materials Project"}, {"formula": "PdBr3", "space_group": "C2/c", "share_of_atoms": 0.2, "formation_energy_eV_per_atom": -0.351, "structure_is_by_analogy": true}, {"formula": "I3Br", "space_group": "Pmmn", "share_of_atoms": 0.1, "formation_energy_eV_per_atom": -0.052, "structure_is_by_analogy": true}], "energy_above_that_mixture_meV_per_atom": 97}, "notes_on_the_results": {"notes": ["DFT reaches this structure both by itself and after a learned potential has taken the relaxation's first steps. No distortion of lower symmetry was looked for, except any that an order of spins or orbitals brings, so the crystal may be unstable against one.", "The crystal's relaxation moved far from the starting structure.", "Through its 3 Br, Tl shares an edge with 1 Pd, and a corner with 1 Pd. Through its 6 Br, Pd shares an edge with 1 Tl, and a corner with 1 Tl. That count leaves out I.", "The formation energy is relative to hcp Tl, fcc Pd (ferromagnetic in r²SCAN+rVV10, unlike the real metal; the moments lower that metal by about 10 meV per Pd atom), solid I₂ and solid Br₂.", "Spin–orbit coupling changes the gap by at most a third, and on average narrows the direct gaps by under a third of the least one, so the bands are taken not to be inverted by it."], "on_the_method": {"known_error": "On compounds with a large volume per atom in our tests, it missed measured formation enthalpies by 0.06 eV per atom and volumes by 1.7% on average. Its competing phases and elements may have used any of our builds. Put on one zero, their energies agreed within 0.13 meV per atom in nine of ten, but about one magnetic run in fifty ended in another state."}}, "run_times": {"relaxation_and_ground_state": ["The learned potential PET-MAD, first guess at the structure, which DFT may not use (10 atoms): 16 s on 4 vCPUs (Intel Xeon).", "Our DFT code, r²SCAN+rVV10 single point, 25 runs: from 7 s (10 atoms, 80 k-points, light settings) to 77 s (20 atoms, 40 k-points, spin-polarised, light settings) on 16 vCPUs, summing to 9.3 min.", "Our DFT code, r²SCAN+rVV10 relaxation, 8 runs (spin-polarised): from 19 s (10 atoms, 48 k-points, 2 steps) to 3.0 min (10 atoms, 144 k-points, 11 steps) on 16 vCPUs (Intel Xeon), summing to 12 min.", "Our DFT code, r²SCAN+rVV10 single point with band energies, 5 runs (20 atoms, spin-polarised): from 29 s (18 k-points, bands at 15 k-points) to 3.9 min (72 k-points, bands at 145 k-points) on 16 vCPUs (Intel Xeon), summing to 9.6 min.", "Our DFT code, r²SCAN+rVV10+SOC single point with band energies, 2 runs (20 atoms, 18 k-points): 54 s (with a search for the band edges over many further k-points) and 55 s (bands at 15 k-points) on 16 vCPUs (Intel Xeon).", "Together these used 8.6 vCPU-hours."]}}